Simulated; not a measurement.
{"subject": "Diffusion of one Co adatom on Co(0001) with a quarter monolayer of C", "series": ["Adatoms on Co(0001) with a quarter monolayer of C, in which the adatom changes", "Co adatoms on Co(0001), with a quarter monolayer of an adsorbate, in which the adsorbate changes"], "substrate": "The cell has Co₆₄C₄ and one adatom, in 10.06 × 10.06 Å at 60°, and is 23.3 Å high. It was cut from the hcp crystal (a = 2.516 Å in RPBE, and r²SCAN+rVV10's c/a of 1.626), with close-packed rows along x, and its lowest 32 atoms are held. The added element's arrangement is a chosen model, p(2×2) and begun in the hcp hollows, and wasn't compared with others, such as mixed, clustered or misfitted ones. In RPBE the slab's moments of over 0.3 μB are all parallel. The clean slab was relaxed in each semilocal method, also from one random shake, which found nothing lower by over 0.02 eV. No other reconstruction was tried, whatever the real face does.", "method": {"RPBE": "Plane-wave PAW in the DFT code, with a cutoff of 420 eV (the middle of a smooth one), 3 × 3 k-points centred on Γ, Gaussian smearing of 0.15 eV extrapolated to zero, and a dipole correction. Spin is collinear, with a free moment. Each site and saddle is converged to 0.03 eV/Å on DFT's own forces, and each saddle's DFT curvature along its path is negative or nearly zero, unless a doubt says otherwise. Forces had an SCF tolerance of 1e-6 eV an atom, which is looser than the default. Each energy had the default, and the program's search for lower electronic states. In a magnetic slab that search keeps the order of the slab's moments.", "r²SCAN+rVV10": "Converged in the same way at its own lattice constant (-2.1%), with a cutoff of 510 eV. Its points began at RPBE's, and it had no search of its own for other sites or paths.", "search": "The learned potential PET-OMat-S v1.0.0, corrected to this case's 20 RPBE points, proposed the structures. From 9 unlike places it found 4 sites and traced 10 paths between sites. Exchange with the surface's atoms isn't covered. Every energy here is DFT's, but which sites a saddle joins, and the stability of each point in other directions, rest on that corrected potential.", "left_out": "The energies have no zero-point or thermal part, and no spin–orbit coupling. The cell is neutral, and the surface has no defects but those named."}, "known_errors": ["No measurement on a strained, capped, alloyed or partly covered metal was compared. Against 87 measured barriers on flat faces, mostly of metals, r²SCAN+rVV10's median error is 26% (0.08 eV), more often too high than too low, which misses our mark of 20%. Between cases that share an adatom or a substrate and differ by over 0.1 eV, it has the right order in 169 of 186 pairs, with a mean error of 47% of the mean difference. The measurements have errors too, and those of different laboratories sometimes differ severalfold. On the 67 that all three have, the median errors are 25% in r²SCAN+rVV10, 26% in PBEsol and 19% in RPBE.", "Against 26 measured adsorption energies of metal atoms, nearly all on metals, r²SCAN+rVV10's median error is 26% (0.53 eV; always guessing the measured median gives 15%), and it binds too strongly in 21. That misses our mark of 10%.", "A harder search from other starts, begun on another potential, was made for 24 random cases of this sort. It changed none of 31 barriers by over 0.03 eV, and 2 more had a value in only one of the searches. Rearranged structures are only met by chance, and it met one over 0.1 eV below the usual search's lowest in 1 of those cases. In one its lowest site was 1.6 eV (20%) higher.", "In 15 random cases on flat metals, two more layers with a finer k-mesh and more vacuum changed barriers by a mean of 0.01 eV (2% of their mean size) and at most 0.03 eV, and adsorption energies by a mean of 0.04 eV (1% or less of their mean size) and at most 0.14 eV. In 1 case the larger cell gave no barrier. In one more the two cells' lowest sites were unlike structures, 2.8 eV apart.", "In 11 random cases on flat metals, a wider cell changed barriers by a mean of 0.01 eV (3% of their mean size) and at most 0.07 eV, and adsorption energies by a mean of 0.04 eV (1% of their mean size) and at most 0.11 eV. In one more the two cells' lowest sites were unlike structures, 1.1 eV apart."], "meanings": "An adsorption energy is from the clean slab and the free atom, and is negative where the atom binds. A barrier for hopping is the highest saddle on the lowest route that was found from the adatom's lowest site to a copy of it, less that site's energy. A structure counts as rearranged, and not as a site, if an atom of the slab has left its place, or if the adatom lies over 2 Å below where it would touch the slab from above (by covalent radii). The capping C isn't counted in that height, so a site may lie between the caps or under them. At a site the C may have moved to the next hollow, but not off the slab.", "energies_eV": {"barrier for hopping, in the easiest direction": {"RPBE": 0.868, "r²SCAN+rVV10": 0.914}, "adsorption energy": {"RPBE": -4.135, "r²SCAN+rVV10": -4.845}}, "rates_per_second": {"about": "At 25, 100, 250 and 400 °C, for crossing one copy of that saddle from the site that its barrier counts from, by transition-state theory with no tunnelling or recrossing. Every method takes RPBE's prefactors, which treat the adatom alone, on a held slab, as a quantum harmonic oscillator. The prefactors haven't been checked against measurements, and an error of 0.1 eV in a barrier changes a rate 49-fold at 25 °C and 5.6-fold at 400 °C.", "hopping, in the easiest direction": {"prefactor": "1.1e13, 1.0e13, 1.0e13, 1.0e13 (from vibrations of 4.0, 8.3 and 8.6 THz at the site, and 3.7 and 7.9 THz across the saddle)", "RPBE": "2.3e-2, 2.0e1, 4.4e4, 3.2e6", "r²SCAN+rVV10": "3.8e-3, 4.7e0, 1.6e4, 1.4e6"}}, "routes_in_RPBE": {"barrier for hopping, in the easiest direction": "Routes of this height span the whole plane. On the corrected potential one of them has 6 moves, of 0.8, 0.2, 1.0, 0.2, 0.8 and 2.3 Å, and advances by (2.5, -4.3) Å. A move of under 0.3 Å is the surface's own rearrangement, such as a dimer's flip."}, "sites_and_saddles_in_RPBE": {"lowest site": {"nearest_neighbours_A": "2 C at 1.79, 1 Co at 2.44, 2 Co at 2.47", "height_over_the_clean_slab's_outermost_atom_A": 1.0, "most_displaced_atom_of_the_slab": "C, by 1.27 Å, with its neighbours 1 Co at 1.79, 1 Co at 1.81, 1 Co at 1.88, 1 Co at 2.00 Å", "adatom's_Bader_charge_e": 0.52, "adatom's_Hirshfeld_moment_muB_along_the_top_layer's": 0.77, "change_in_the_work_function_eV": -0.63, "atoms_around_the_adatom_A": "Co 0.00 0.00 0.00; C -1.44 0.76 -0.75; C 1.44 0.76 -0.75; Co 0.00 1.58 -1.87; Co 1.32 -0.65 -1.99; Co -1.32 -0.65 -1.99; Co 0.00 -2.69 -1.93; Co 2.53 1.60 -1.92; Co -2.53 1.60 -1.92; Co 0.00 0.13 -3.96"}, "saddle of the hop": {"energy_over_the_lowest_site_eV": 0.868, "place": "0.5 Å from the site atop an atom", "nearest_neighbours_A": "1 C at 1.86, 1 Co at 2.20", "height_over_the_clean_slab's_outermost_atom_A": 0.88, "most_displaced_atom_of_the_slab": "Co, by 0.30 Å", "adatom's_Bader_charge_e": 0.41, "adatom's_Hirshfeld_moment_muB_along_the_top_layer's": 1.67, "change_in_the_work_function_eV": -0.69, "adatom's_rough_share_of_the_motion_along_the_path": 0.95, "atoms_around_the_adatom_A": "Co 0.00 0.00 0.00; C -1.49 0.86 -0.73; Co -0.44 0.25 -2.14; Co 2.01 0.23 -1.74; Co 0.81 -1.85 -1.74; Co 0.81 2.41 -1.88; Co -1.69 -1.91 -1.88; Co -1.69 2.42 -1.77; Co -2.94 0.25 -1.77; C 3.35 0.99 -0.85; C 0.81 -3.40 -0.85; Co 0.86 1.01 -3.91; Co -0.44 -1.25 -3.91"}}, "clean_surface": {"work_function_eV": {"RPBE": 5.33, "r²SCAN+rVV10": 5.59}, "top_layer's_d_band_centre_from_the_Fermi_level_eV": {"RPBE": {"Co": -1.45}}, "largest_Hirshfeld_moment_of_an_atom_muB": {"RPBE": 1.9, "r²SCAN+rVV10": 2.0}}, "free_atom": {"moment_muB": {"RPBE": 3.0, "r²SCAN+rVV10": 3.0}}, "run_times": ["r²SCAN+rVV10 relaxation of a bulk metal in the DFT code (2 atoms): 14 s on 8 vCPUs (AMD EPYC).", "r²SCAN+rVV10 relaxation of a clean slab (68 atoms): 349 s on 16 vCPUs (AMD EPYC).", "RPBE relaxation of a bulk metal in the DFT code (2 atoms): 13 s on 8 vCPUs (AMD EPYC).", "RPBE relaxation of a clean slab, 2 runs (68 atoms): 42 to 232 s each on 16 vCPUs (AMD EPYC).", "search for sites and paths on the learned potential PET-OMat-S v1.0.0 (69 atoms): 356 s on 8 vCPUs (AMD EPYC).", "RPBE single points that steer the search in the DFT code, 6 runs (69 atoms): 85 to 218 s each on 16 vCPUs (AMD EPYC, AMD EPYC 9755, Intel Xeon).", "search for sites and paths on the learned potential PET-OMat-S v1.0.0, corrected to the DFT points so far, 2 runs (69 atoms): 384 to 570 s each on 8 vCPUs (AMD EPYC).", "RPBE points that settle a minimum, and its search for lower states, in the DFT code (69 atoms): 341 s on 16 vCPUs (Intel Xeon 6975P-C).", "RPBE points that settle a saddle, and its search for lower states, in the DFT code, 2 runs (69 atoms): 436 to 464 s each on 16 vCPUs (Intel Xeon, Intel Xeon 6975P-C).", "RPBE single point of a clean slab, with the search for lower states, in the DFT code (68 atoms): 147 s on 16 vCPUs (AMD EPYC).", "RPBE states of a free atom in the DFT code (1 atoms): 30 s on 8 vCPUs (AMD EPYC).", "RPBE single points for the adatom's vibrations in the DFT code, 2 runs (69 atoms): 242 to 312 s each on 16 vCPUs (AMD EPYC).", "r²SCAN+rVV10 single point of a clean slab, with the search for lower states, in the DFT code (68 atoms): 285 s on 16 vCPUs (AMD EPYC).", "r²SCAN+rVV10 states of a free atom in the DFT code (1 atoms): 152 s on 8 vCPUs (AMD EPYC).", "r²SCAN+rVV10 points that settle a minimum, and its search for lower states, in the DFT code (69 atoms): 792 s on 16 vCPUs (AMD EPYC).", "r²SCAN+rVV10 points that settle a saddle, and its search for lower states, in the DFT code, 2 runs (69 atoms): 1,007 to 4,466 s each on 16 vCPUs (AMD EPYC, Intel Xeon)."]}